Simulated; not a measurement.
{"formula": "Sc6Sn2Ge", "space_group": "P-62m", "property": "magnetic ground state among collinear orders", "method": {"name": "r²SCAN", "program": "dft", "known_error": "On metals with no moment on V to Ni or in an f shell in our tests, it told rightly whether a magnet has a net moment or is an antiferromagnet in 4 of 7, gave moments to 7 of 18 that have no magnetic order, and made weak magnets' moments several times too large. Its competing phases and elements may have used any of our builds. Put on one zero, their energies agreed within 0.13 meV per atom in nine of ten, but about one magnetic run in fifty ended in another state."}, "notes": ["The moments are spins alone, and a site's is that within a sphere whose radius is about 0.4 of its atom's shortest bond.", "A label such as Sc1 counts that element's sites, in the structure's order.", "The values with spin–orbit coupling rest on a further run, with no atom moved and the spins started along c. All the others leave it out.", "The polarisation is averaged over about 0.1 eV.", "r²SCAN can give a metal moments that are too large, or that the real one lacks, and can choose the wrong order."], "caution": "Some of these results are doubtful; see the notes after them.", "values": {"magnetic_order": "ferromagnetic", "kind_of_order_is_decided_in_this_method": true, "net_moment_μB_per_formula_unit": 5.92, "magnetisation_T": 0.34, "site_moments_μB": {"Sc1": 0.51, "Sc2": 0.6, "Sn": -0.06, "Ge": -0.08}, "spin_polarisation_at_fermi_level_percent": 49, "with_spin_orbit": {"sizes_of_spin_moments_μB": {"Sc": 0.55}, "net_spin_moment_μB_per_formula_unit": 5.9}, "without_it_on_the_same_k_points": {"sizes_of_spin_moments_μB": {"Sc": 0.55}, "net_spin_moment_μB_per_formula_unit": 5.9}, "list_of_orders": [{"order": "parallel spins", "energy_meV_per_magnetic_atom": 0}, {"order": "spins opposed in 2/9 of the Sc1–Sc2 pairs at 3.37 Å, 4/9 of the Sc2–Sc2 pairs at 4.04 Å and none of the Sc1–Sc1 pairs at 4.05 Å (0.4 μB on Sc)", "energy_meV_per_magnetic_atom": 33}, {"order": "parallel spins (0.3 to 0.5 μB on only 5/6 of the Sc)", "energy_meV_per_magnetic_atom": 39}]}, "structure": {"cell": {"a": 7.658, "c": 4.045}, "sites": [["Sc", "3f", 0.2448, 0, 0], ["Sc", "3g", 0.597, 0, 0.5], ["Sn", "2c", "1/3", "2/3", 0], ["Ge", "1b", 0, 0, 0.5]], "relaxed_in": "r²SCAN", "starting_structure": "a calculated one from the Alexandria database"}, "ground_state": {"method": "r²SCAN", "program": "dft", "energy_above_hull_meV_per_atom": 10}, "notes_on_the_results": {"notes": ["By their coarse meshes of k-points, the list's energies can be several meV off.", "This is the lowest state found from ten collinear starts. The list's distances and energies, per Sc, are from rougher runs with fewer k-points, on the structure relaxed from parallel spins. With the two compared states relaxed and with the full k-points, the best other state lies 31 meV per Sc higher. The list leaves out further states, from +57 up."]}}